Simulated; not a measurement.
{"formula": "Pd3Cu2Au6", "space_group": "P-1", "property": "plasma frequency and Fermi velocity", "method": {"name": "r²SCAN", "program": "The DFT code and BoltzTraP2 26.3.1", "known_error": "In our tests on 28 metals, its plasma frequencies missed the measured ones by 13% in the median and were mostly too high, most of all in the magnets Fe and FeSn, at 1.7 and 2.6 times the measured."}, "notes": ["BoltzTraP2 interpolated the bands from 14252 irreducible k-points. The sums over the Fermi surface are at 300 K, without spin–orbit coupling. The plasma frequency is Drude's, unscreened. All electrons are taken to have one mean free path λ, which isn't calculated. Correlations that make electrons heavier are left out."], "values": {"plasma_frequency_eV": 6.03, "rms_fermi_velocity_1e5_m_per_s": 8.78, "resistivity_times_mean_free_path_1e-16_ohm_m2": 12.4, "lowest_plasma_frequency_eV": 5.43, "highest_plasma_frequency_eV": 6.43, "resistivity_times_mean_free_path_along_best_axis_1e-16_ohm_m2": 11.0, "resistivity_times_mean_free_path_along_worst_axis_1e-16_ohm_m2": 14.8}, "structure": {"cell": {"a": 4.884, "b": 6.218, "c": 6.333, "alpha": 107.71, "beta": 97.06, "gamma": 104.15}, "sites": [["Pd", "1a", 0, 0, 0], ["Pd", "2i", 0.2768, 0.1033, 0.4557], ["Cu", "2i", 0.3634, 0.4525, 0.2774], ["Au", "2i", 0.089, 0.3618, 0.8176], ["Au", "2i", 0.1886, 0.7243, 0.6332], ["Au", "2i", 0.4571, 0.8128, 0.0927]], "relaxed_in": "r²SCAN", "starting_structure": "a calculated one from the Alexandria database"}, "ground_state": {"method": "r²SCAN", "program": "dft", "energy_above_hull_meV_per_atom": 30, "magnetic_order": "none"}, "notes_on_the_results": {"notes": ["The plasma frequency is 6.43 eV at 17° from the normal to the bc plane, 6.19 at 13° from [011] and 5.43 at 12° from [01−1], with a root mean square of 6.03. On their own k-mesh, these sums have 0.28 states per eV and atom at the Fermi level.", "The resistivity times λ is 11.0 × 10⁻¹⁶ Ω m² at 11° from the normal to the bc plane, 11.9 at 3° from [011] and 14.8 at 11° from [01−1], with a harmonic mean of 12.4."]}, "run_times": {"this_property": ["r²SCAN single point with band energies, 31 runs (11 atoms, 288 k-points): from 26 s (bands at 320 k-points) to 53 s (bands at 890 k-points) on 16 vCPUs, summing to 19 min.", "BoltzTraP2, band interpolation and Boltzmann transport, 3 runs (11 atoms, 6 bands): from 8 s (242 irreducible k-points) to 23 s (1,853 irreducible k-points) on 4 vCPUs (AMD EPYC), summing to 41 s.", "BoltzTraP2, band interpolation and Boltzmann transport, 2 runs (11 atoms, 6 bands): 55 s (5,104 irreducible k-points) and 10 min (14,252 irreducible k-points) on 32 vCPUs.", "Together these used 11 vCPU-hours."]}}